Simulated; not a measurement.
{"formula": "Cs2NaVCl6", "space_group": "Fm-3m", "property": "dielectric response", "method": {"name": "r²SCAN+U+rVV10 (U = 1 eV on V) finite displacements for the vibrations and the Born charges, by forces and Berry phases, and HSE06 perturbation theory for the electronic permittivity, at 0 K, in its magnetic order and averaged over that order's domains", "program": "dft", "known_error": "In our tests of this method on magnetic insulators in which HSE06 gave a value, most of them with a U, the electronic permittivity was typically 5% from the measured one (12 crystals, whose mean errors reached 10%), and the static one typically 7% (15, many measured at room temperature, whose mean errors reached 21%)."}, "notes": ["Perturbation theory here doesn't take r²SCAN with spin, so the electronic permittivity is HSE06's, on the same structure.", "The indices and the reflectance, at normal incidence, hold well below the gap and above the vibrations, and the polarisability is by Clausius and Mossotti's relation.", "Tensors have x along a and y in the plane of a and b, and a Born tensor is that of the atom at its site's listed position, with a row for each direction of the field.", "The listed frequencies are harmonic, at Γ and transverse, with each degenerate set given once. Stability away from Γ wasn't calculated.", "The remaining notes are on the crystal's structure and ground state.", "In our tests on five chlorides and bromides, the gap in r²SCAN with a U was up to 1.5 eV too narrow.", "r²SCAN+U+rVV10 can choose the wrong magnetic order, or give one to a crystal that really has none."], "caution": "The crystal's structure or ground state is in some doubt; see the notes after the results.", "structure": {"cell": {"a": 10.259}, "sites": [["Cs", "8c", 0.25, 0.25, 0.25], ["Na", "4a", 0, 0, 0], ["V", "4b", 0.5, 0.5, 0.5], ["Cl", "24e", 0.2664, 0, 0]], "relaxed_in": "r²SCAN+U+rVV10 (U = 1 eV on V)", "starting_structure": "a measured one from the Crystallography Open Database"}, "values": {"static_permittivity": 6.11, "electronic_permittivity": 2.93, "ionic_permittivity": 3.19, "refractive_index": 1.71, "principal_refractive_indices": [1.712, 1.712, 1.712], "birefringence": 0.0, "reflectance_below_the_gap": 0.069, "electronic_polarisability_Å3_per_formula_unit": 25.2, "static_permittivity_tensor": [[6.11, 0, 0], [0, 6.11, 0], [0, 0, 6.11]], "electronic_permittivity_tensor": [[2.93, 0, 0], [0, 2.93, 0], [0, 0, 2.93]], "born_charges_e": [{"site": "Cs", "mean": 1.32}, {"site": "Na", "mean": 1.37}, {"site": "V", "mean": 2.93}, {"site": "Cl", "mean": -1.16, "tensor": [[-1.92, 0, 0], [0, -0.78, 0], [0, 0, -0.78]]}], "infrared_active_frequencies_cm-1": [76, 144, 207, 304], "permittivity_that_each_adds": [1.19, 1.22, 0.07, 0.71], "other_optical_frequencies_cm-1": [57, 62, 119, 161, 208, 302], "highest_polar_longitudinal_frequency_cm-1": 343}, "ground_state": {"method": "r²SCAN+U+rVV10", "program": "dft", "energy_above_hull_meV_per_atom": 0, "magnetic_order": "ferromagnetic", "kind_of_order_is_decided_in_this_method": false}, "notes_on_the_results": {"notes": ["Of the 3.19 that the ions add to the mean permittivity, 1.22 comes from the vibration at 144 cm⁻¹ (kinetic energy 51% Na and 45% Cl), 1.19 from that at 76 cm⁻¹ (51% Cs, 32% Cl and 11% V) and 0.71 from that at 304 cm⁻¹ (58% V and 42% Cl). The polar vibrations' mean frequency, weighted by what each adds and taken over inverse squares, is 108 cm⁻¹.", "The lowest optical vibration's kinetic energy is 98% Cs, and the highest one's 58% V and 42% Cl.", "The structure's symmetry forbids piezoelectricity.", "For comparison, the crystal was relaxed again and calculated wholly in PBEsol, with a U of 2.4 eV on V, without dispersion forces. Its volume there is 0.3% larger. Its gap on the k-mesh is then 1.51 eV. That gives a mean electronic permittivity of 3.19 and a static one of 7.52, with the lowest vibration at 47 cm⁻¹. That relaxation, and any run in PBEsol with phonons or Berry phases, count in this record's times, but not in its values.", "The remaining notes are on the crystal's structure and ground state.", "The magnetic order is undecided, since the lowest states are too close to rank with confidence. The spins lie 7.3 Å or more apart and hardly couple, so they would be paramagnetic at all but the lowest temperatures.", "The gap depends on the order: in r²SCAN+U+rVV10 and on the same k-points, another state, with opposed spins and no net moment, has a gap that is 0.11 eV wider."]}, "run_times": {"this_property": ["r²SCAN+U+rVV10 finite-difference Γ-point phonons with their ground state (10 atoms, 4×4×4 k-mesh, spin-polarised): 1.8 min on 16 vCPUs (AMD EPYC).", "r²SCAN+U+rVV10 single point with Berry-phase polarisation, 7 runs (10 atoms, 4×4×4 k-mesh, spin-polarised): 17 to 61 s each on 4 vCPUs (AMD EPYC), summing to 4.7 min.", "r²SCAN+U+rVV10 single point with Berry-phase polarisation, 2 runs (10 atoms, 4×4×4 k-mesh, spin-polarised): 11 to 13 s each on 16 vCPUs (AMD EPYC).", "HSE06 single point (10 atoms, 16 k-points, spin-polarised): 44 s on 16 vCPUs (AMD EPYC).", "HSE06 DFPT permittivity and Born charges with their ground state (10 atoms, 16 k-points, further k-points of its own for the field's response, spin-polarised): 71 s on 32 vCPUs (AMD EPYC).", "PBEsol+U single point, 4 runs (10 atoms, spin-polarised): from 6 s (3×3×3 k-mesh, light settings) to 14 s (50 k-points) on 4 vCPUs (AMD EPYC), summing to 37 s.", "PBEsol+U search for the lowest filling of the orbitals, 2 runs (10 atoms, 2×2×2 k-mesh, spin-polarised, light settings): 3 to 54 s each on 4 vCPUs (AMD EPYC).", "PBEsol+U relaxation (10 atoms, 50 k-points, spin-polarised, 5 steps): 22 s on 4 vCPUs (AMD EPYC).", "PBEsol+U relaxation (10 atoms, 5×5×5 k-mesh, spin-polarised, 2 steps): 7 s on 16 vCPUs (AMD EPYC).", "PBEsol+U single point with band energies, 2 runs (10 atoms, 5×5×5 k-mesh, spin-polarised): 14 s (bands at 8 k-points) and 18 s (bands at 33 k-points) on 4 vCPUs (AMD EPYC).", "PBEsol+U DFPT Γ-point phonons, permittivity and Born charges with their ground state (10 atoms, 4×4×4 k-mesh, 4×4×4 k-mesh for the field's response in a reduced basis, 8×8×8 k-mesh for the sum of the electric susceptibility, spin-polarised): 2.4 min on 16 vCPUs (AMD EPYC).", "Together these used 2.6 vCPU-hours."]}}